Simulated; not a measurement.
{"formula": "FrRb2Sb", "space_group": "Fm-3m", "property": "refractive index and optical absorption", "method": {"name": "r²SCAN+rVV10 by independent particles, moved to HSE06's gap, without excitons, local fields, phonons or spin–orbit coupling", "program": "dft", "known_error": "In our tests on 54 crystals with direct gaps over 1.2 eV, it missed the refractive index measured below the gap by 3% on average, while Abbe numbers were about a quarter too high, and absorption near the edge was often only half the measured."}, "notes": ["The onsets share the error of HSE06's gap. In our tests on 150 semiconductors to which it gave 1 to 4 eV, HSE06 missed the measured gap by 0.3 eV on average, and was up to about 1 eV too narrow in ionic ones.", "The remaining notes are on the crystal's structure and ground state.", "Nearly all the compounds of Fr from which the hull is built are copies of like elements' compounds, so a missing competing phase is likelier than usual.", "Without spin–orbit coupling, a narrow gap in r²SCAN+rVV10 of a compound of Sb, Te, Hg or Tl can be too wide as well as too narrow.", "With spin–orbit coupling a gap in r²SCAN+rVV10 is usually too narrow, so it needn't be nearer the real one than the gap without."], "caution": "Some of these results are doubtful; see the notes after them.", "structure": {"cell": {"a": 8.884}, "sites": [["Fr", "4a", 0, 0, 0], ["Rb", "8c", 0.25, 0.25, 0.25], ["Sb", "4b", 0.5, 0.5, 0.5]], "relaxed_in": "r²SCAN+rVV10", "starting_structure": "a guess, made by putting other elements into another crystal's structure, with its cell estimated from like compounds, by learned potentials and a fit to DFT's volumes"}, "values": {"refractive_index_at_long_wavelengths": 2.67, "electronic_permittivity": 7.11, "refractive_index_at_589_nm": 3.36, "abbe_number": null, "onset_of_direct_absorption_at_1_per_μm_eV": 1.36, "onset_above_band_gap_eV": 0.14, "onset_of_direct_absorption_at_10_per_μm_eV": 1.86, "direct_absorption_at_589_nm_per_μm": 16, "efficiency_of_an_ideal_solar_cell_0.5_μm_thick_by_direct_absorption_percent": 28.4}, "ground_state": {"method": "r²SCAN+rVV10", "program": "dft", "energy_above_hull_meV_per_atom": 0, "magnetic_order": "none"}, "notes_on_the_results": {"notes": ["Every transition is moved up by 0.07 eV, which makes the least direct gap 1.32 eV, as in HSE06. The band gap in HSE06 is 1.22 eV, and without phonons nothing is absorbed between the two.", "The transition across r²SCAN+rVV10's least direct gap, at Γ, is allowed: its Kane energy 2|p|²/m is 7.29 eV, as a mean over polarisations. That is summed over the 3 transitions within about 0.03 eV of the lowest.", "Up to 8 eV, the mean ε₂, smoothed by 0.1 eV, has peaks of 14 at 3.0 eV and 3.3 at 5.7 eV.", "Light of 589 nm lies above the direct gap, so the index there is the real part of a complex one, which we haven't tested and which can change fast with the wavelength. The index rises by 0.0945 from 656 to 486 nm, for an Abbe number of 25.0, which doesn't count, since the crystal absorbs at or near those wavelengths.", "Sunlight (AM1.5G) offers 39.0 mA/cm² above the band gap of 1.22 eV, of which a film 500 nm thick on a mirror, with no reflection at its front, absorbs 33.5 by direct transitions. With only the radiative loss of a perfect absorber with that gap, a film's efficiency would be 28.4%.", "Spin–orbit coupling, which is left out, narrows the least direct gap by 0.20 eV, and may move the onsets by as much."]}, "run_times": {"this_property": ["HSE06 single point with band energies (4 atoms, 5×5×5 k-mesh, bands at 3 k-points): 6 s on 16 vCPUs (AMD EPYC).", "r²SCAN+rVV10 single point with independent-particle optics, 2 runs (4 atoms, 5×5×5 k-mesh): 14 s (1 k-point for the optics, 9 empty bands) and 37 s (30 empty bands, k·p interpolation between the k-points) on 4 vCPUs (Intel Xeon).", "Together these used 5.0 vCPU-minutes."]}}